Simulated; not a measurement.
{"formula": "TiNi6Al6", "space_group": "Immm", "property": "relaxed structure and formation energy", "method": {"name": "r²SCAN", "program": "dft", "known_error": "On magnetic metals in our tests, it missed measured formation enthalpies by 0.08 eV per atom and volumes by 2% on average. Its competing phases and elements may have used any of our builds. Put on one zero, their energies agreed within 0.13 meV per atom in nine of ten, but about one magnetic run in fifty ended in another state."}, "notes": ["A learned potential took the relaxation's first steps, and DFT finished it. No distortion of lower symmetry was looked for, except any that an order of spins or orbitals brings, so the crystal may be unstable against one.", "The hull is built from a list of measured and predicted phases of these elements, in the same method. Most of those were relaxed by a learned potential and then loosely by DFT, which in a few left the potential's cell as it was.", "In our tests the cohesive energies of 22 transition metals missed by 0.4 eV per atom on average, and a compound carries its elements' errors in proportion.", "The states at the Fermi level are averaged over about 0.1 eV.", "A label such as Ni1 counts that element's sites, in the structure's order.", "The formation energy is relative to ω-Ti (lower in r²SCAN than its usual form), ferromagnetic fcc Ni and fcc Al.", "Our list of phases has no other structure of this formula, so none was compared.", "r²SCAN can give a metal moments that are too large, or that the real one lacks, and can choose the wrong order."], "values": {"formation_energy_eV_per_atom": -0.563, "energy_above_hull_meV_per_atom": 95, "cohesive_energy_eV_per_atom": 4.73, "band_gap_eV": 0.0, "states_at_fermi_level_per_eV_per_atom": 0.51, "unenhanced_sommerfeld_coefficient_mJ_per_K2_per_mol_of_atoms": 1.2, "density_g_per_cm3": 5.65, "volume_Å3_per_atom": 12.7, "magnetic_order": "ferromagnetic", "kind_of_order_is_decided_in_this_method": true, "net_moment_μB_per_formula_unit": 1.61, "dimensions_of_bonding": 3, "is_polar": false, "nearest_neighbours_Å": {"Ni–Ni": 2.42, "Ni–Al": 2.43, "Ti–Al": 2.67}, "neighbours": {"Ti": "8 Al (2 at 2.67, 4 at 2.85 and 2 at 2.87 Å) and 12 Ni (4 at 3.09 and 8 at 3.16 Å)", "Ni1": "4 Ni at 2.43 Å, 6 Al (2 at 2.44, 2 at 2.51 and 2 at 2.53 Å) and 2 Ti at 3.09 Å [distorted icosahedron]", "Ni2": "4 Ni (2 at 2.42 and 2 at 2.43 Å), 6 Al (2 at 2.43, 2 at 2.48 and 2 at 2.51 Å) and 2 Ti at 3.16 Å [distorted icosahedron]", "Al1": "6 Ni (4 at 2.51 and 2 at 2.53 Å), 1 Ti at 2.67 Å and 7 Al (1 at 2.75, 2 at 3.03 and 4 at 3.09 Å)", "Al2": "6 Ni (4 at 2.48 and 2 at 2.51 Å), 7 Al (1 at 2.67, 2 at 2.78 and 4 at 3.09 Å) and 1 Ti at 2.87 Å", "Al3": "6 Ni (4 at 2.43 and 2 at 2.44 Å), 5 Al (2 at 2.78, 1 at 3.01 and 2 at 3.03 Å) and 2 Ti at 2.85 Å"}, "lowest_mixture_of_other_formulas": [{"formula": "NiAl", "space_group": "Pm-3m", "share_of_atoms": 0.667, "formation_energy_eV_per_atom": -0.676, "structure_is_from": "the Materials Project"}, {"formula": "Ni2TiAl", "space_group": "Fm-3m", "share_of_atoms": 0.185, "formation_energy_eV_per_atom": -0.636, "structure_is_from": "the Materials Project"}, {"formula": "Ti6Ni7Al16", "space_group": "Fm-3m", "share_of_atoms": 0.149, "formation_energy_eV_per_atom": -0.604, "structure_is_from": "the Materials Project"}], "energy_above_that_mixture_meV_per_atom": 95}, "structure": {"cell": {"a": 4.844, "b": 8.101, "c": 8.411}, "sites": [["Ti", "2a", 0, 0, 0], ["Ni", "4h", 0, 0.2622, 0.5], ["Ni", "8k", 0.25, 0.25, 0.25], ["Al", "4g", 0, 0.33, 0], ["Al", "4i", 0, 0, 0.3411], ["Al", "4j", 0.5, 0, 0.1787]], "relaxed_in": "r²SCAN", "before_relaxation": {"source": "a guess, made by putting other elements into a structure that a learned potential had relaxed, and scaling its cell", "space_group": "Immm", "cell": {"a": 4.853, "b": 8.271, "c": 8.373}, "sites": [["Ti", "2a", 0, 0, 0], ["Ni", "4h", 0, 0.2579, 0.5], ["Ni", "8k", 0.25, 0.25, 0.25], ["Al", "4g", 0, 0.3293, 0], ["Al", "4i", 0, 0, 0.3401], ["Al", "4j", 0.5, 0, 0.1763]]}}, "run_times": {"relaxation_and_ground_state": ["The learned potential PET-OMat, first guess at the structure, which DFT may not use (13 atoms): 11 s on 4 vCPUs (AMD EPYC).", "r²SCAN single point, 3 runs (13 atoms): from 10 s (180 k-points, light settings) to 19 s (180 k-points, spin-polarised, light settings) on 4 vCPUs (AMD EPYC), summing to 46 s.", "r²SCAN single point, 10 runs (spin-polarised): from 7 s (13 atoms, 320 k-points, light settings) to 3.0 min (52 atoms, 192 k-points) on 16 vCPUs (AMD EPYC), summing to 7.5 min.", "r²SCAN relaxation, 3 runs (spin-polarised): from 16 s (13 atoms, 256 k-points, 5 steps) to 2.3 min (52 atoms, 80 k-points, 4 steps) on 16 vCPUs (AMD EPYC), summing to 4.8 min.", "r²SCAN single point with band energies (13 atoms, 768 k-points, bands at 224 k-points, spin-polarised): 23 s on 16 vCPUs (AMD EPYC).", "Together these used 3.5 vCPU-hours."]}}